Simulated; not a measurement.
{"formula": "MgCo3B2", "space_group": "P6_422", "property": "orbital make-up of the electronic states", "method": {"name": "r²SCAN, with Löwdin's projections of the states", "program": "our DFT code", "known_error": "In our tests on 61 crystals, our DFT code and VASP agreed within 0.05 eV on a centre and 1 point on a share nine times in ten, but another choice of orbitals often changes a share by 10 to 60% of itself, and typically moves a centre by 0.1 eV, or by 0.3 for an early metal's d and 0.7 for a metal's p."}, "notes": ["Our DFT code projects the states on free atoms' orbitals, made orthogonal by Löwdin's method, and our own script averages over energy, so counts and shares are approximate.", "A shell's centre is the mean energy of the middle 80% of its filled states, over all its element's atoms, and its marks are the means around their 10% and 90% points. Its count includes its share of the bonds, so a formally empty shell has one too.", "Energies are from the Fermi level, and states are counted down to −12 eV, or −17 for B 2p. A shell may have gaps between its marks, so its centre is a mean and needn't be a level. Weight in a distant band can pull a mark far out, and the centre too.", "Densities of states are of both spins, and are converged to about 5%, except beside narrow peaks and in dips. Those at the Fermi level are averaged over about 0.1 eV, so beside a steep edge they take in its tail.", "The rest of the states lies in shells that aren't named, such as most elements' outer s, or in no orbital, as between the atoms. Most metals' empty p shells aren't projected on, so their neighbours' counts and shares take in part of that weight.", "The remaining notes are on the crystal's structure and ground state.", "r²SCAN puts the magnetic metals Cr, Fe and Co too low in energy beside many of their compounds, so one that has been made can seem unstable, most of all where that element is among its competing phases.", "r²SCAN can give a metal moments that are too large, or that the real one lacks, and can choose the wrong order."], "caution": "The crystal's structure or ground state is in some doubt; see the notes after the results.", "structure": {"cell": {"a": 4.868, "c": 8.624}, "sites": [["Mg", "3a", 0, 0, 0], ["Co", "3d", 0.5, 0, 0.5], ["Co", "6f", 0.5, 0, 0.2069], ["B", "6i", 0.3873, 0.7746, 0]], "relaxed_in": "r²SCAN", "starting_structure": "a guess, made by putting other elements into another crystal's structure, and relaxing or resizing it with learned potentials"}, "values": {"filled_shells": {"Co 3d": {"electrons_per_atom": 7.9, "centre_eV": -2.28, "lower_mark_eV": -4.7, "upper_mark_eV": -0.6}, "B 2p": {"electrons_per_atom": 2.8, "centre_eV": -4.47, "lower_mark_eV": -7.8, "upper_mark_eV": -1.5}}, "states_at_the_fermi_level_per_eV_per_atom": 0.34, "mean_states_per_eV_per_atom_in_ranges_from_the_fermi_level": {"−1.5 to 0 eV": 1.0, "−0.3 to 0 eV": 0.62, "0 to 0.3 eV": 0.45, "0 to 1.5 eV": 0.43}, "shares_at_the_fermi_level_percent": {"Co 3d": 79, "B 2p": 11, "the rest": 10}, "states_at_the_fermi_level_per_eV_per_atom_of_its_element": {"Co 3d": 0.53, "B 2p": 0.11}}, "ground_state": {"method": "r²SCAN", "program": "our DFT code", "energy_above_hull_meV_per_atom": 8, "magnetic_order": "antiferromagnetic", "kind_of_order_is_decided_in_this_method": false}, "notes_on_the_results": {"notes": ["Within 1.5 eV of the Fermi level the density of states, per eV and atom and averaged over about 0.1 eV, is highest (1.38) at −1.35 eV. Within 1.5 eV of the Fermi level it is lowest (0.26) at +0.40 eV.", "The remaining notes are on the crystal's structure and ground state.", "The magnetic order is undecided, since the lowest states are too close to rank with confidence."]}, "run_times": {"this_property": ["Our DFT code, r²SCAN single point with density of states (36 atoms, 243 k-points, 1,024-point k-mesh for the density of states, spin-polarised): 3.1 min on 16 vCPUs (AMD EPYC)."]}}